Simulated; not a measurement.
{"formula": "SrLaNi2As2", "space_group": "P-3m1", "property": "plasma frequency and Fermi velocity", "method": {"name": "r²SCAN", "program": "The DFT code and BoltzTraP2 26.3.1", "known_error": "In our tests on 28 metals, its plasma frequencies missed the measured ones by 13% in the median and were mostly too high, most of all in the magnets Fe and FeSn, at 1.7 and 2.6 times the measured."}, "notes": ["BoltzTraP2 interpolated the bands from 512 irreducible k-points. The sums over the Fermi surface are at 300 K, without spin–orbit coupling. The plasma frequency is Drude's, unscreened. All electrons are taken to have one mean free path λ, which isn't calculated. Correlations that make electrons heavier are left out."], "values": {"plasma_frequency_eV": 3.21, "rms_fermi_velocity_1e5_m_per_s": 5.3, "resistivity_times_mean_free_path_1e-16_ohm_m2": 25.9, "lowest_plasma_frequency_eV": 0.45, "highest_plasma_frequency_eV": 3.92, "resistivity_times_mean_free_path_along_best_axis_1e-16_ohm_m2": 17.4, "resistivity_times_mean_free_path_along_worst_axis_1e-16_ohm_m2": null}, "structure": {"cell": {"a": 4.113, "c": 8.621}, "sites": [["Sr", "1a", 0, 0, 0], ["La", "1b", 0, 0, 0.5], ["Ni", "2d", "1/3", "2/3", 0.2645], ["As", "2d", "1/3", "2/3", 0.7452]], "relaxed_in": "r²SCAN", "starting_structure": "a calculated one from the Open Quantum Materials Database"}, "ground_state": {"method": "r²SCAN", "program": "dft", "energy_above_hull_meV_per_atom": 15, "magnetic_order": "none"}, "notes_on_the_results": {"notes": ["The plasma frequency is 3.92 eV in the ab plane and 0.45 along c, with a root mean square of 3.21. On their own k-mesh, these sums have 0.30 states per eV and atom at the Fermi level.", "The resistivity times λ is 17.4 × 10⁻¹⁶ Ω m² in the ab plane and 1200 along c, with a harmonic mean of 25.9. A product of over 999 isn't given as a value, since it is only rough, and the k-mesh's noise can make it far too low."]}, "run_times": {"this_property": ["r²SCAN single point with band energies, 2 runs (6 atoms, 450 k-points): 15 s (bands at 84 k-points) and 20 s (bands at 198 k-points) on 4 vCPUs (AMD EPYC).", "r²SCAN single point with band energies, 3 runs (6 atoms, 450 k-points): from 13 s to 15 s (both of those: bands at 320 k-points) on 16 vCPUs (AMD EPYC), summing to 43 s.", "BoltzTraP2, band interpolation and Boltzmann transport, 3 runs (6 atoms, 5 bands): from 5 s (84 irreducible k-points) to 5 s (512 irreducible k-points) on 4 vCPUs (AMD EPYC), summing to 15 s.", "Together these used 15 vCPU-minutes."]}}